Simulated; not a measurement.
{"formula": "Ba2CdB6O12", "space_group": "R-3", "property": "Seebeck coefficient against doping and temperature", "of": {"carriers": "electrons"}, "method": {"name": "Boltzmann equation at a constant relaxation time, on r²SCAN's bands with spin–orbit coupling", "program": "The DFT code and BoltzTraP2 26.3.1", "known_error": "In our only tests with gaps over 1 eV in r²SCAN, on three oxides and TiCoSb, whose gaps reach 2.2 eV, it fell short of all 14 measured coefficients, typically by a third."}, "notes": ["BoltzTraP2 interpolated the bands from 157 k-points that symmetry leaves distinct, and misses further points near the edges by about 2 meV.", "Each mass is that of one parabolic band with as many electrons and the same conductivity or Seebeck coefficient.", "The values without an axis are for grains of all orientations side by side.", "While one sign of carrier conducts, the coefficient depends on how the relaxation time changes with energy, and not on its length. The second set of values has scattering in proportion to the density of states, which in doped crystals missed measurements by more, nearly always falling short, and sometimes had the wrong sign.", "The highest power factor is sought among the dopings of 10¹⁷ to 10²¹ per cm³ that give the coefficient the carriers' own sign, and leave the Fermi level within 0.5 eV of the gap.", "Doping only moves the Fermi level in the static crystal's bands, which is crude at 10²¹ per cm³. Phonon drag and polarons are left out, and whether the crystal can be so doped or so heated isn't calculated.", "The remaining notes are on the crystal's structure and ground state.", "The gap in r²SCAN is typically 20 to 30% too narrow, by our tests."], "caution": "Some of these results are doubtful; see the notes after them.", "values": {"net_doping_per_cm3": [1e+18, 1e+19, 1e+20, 1e+21], "seebeck_coefficient_microvolt_per_K": {"300 K": [-419, -227, -77, null], "600 K": [-510, -314, -136, null], "900 K": [-564, -366, -180, null]}, "seebeck_coefficient_with_scattering_by_density_of_states_microvolt_per_K": {"300 K": [-369, -182, -49, null], "600 K": [-459, -265, -96, null], "900 K": [-511, -314, -132, null]}, "seebeck_coefficient_by_axis_microvolt_per_K": {"a": {"300 K": [-419, -227, -76, null], "600 K": [-509, -313, -136, null], "900 K": [-563, -366, -180, null]}, "c": {"300 K": [-420, -228, -77, null], "600 K": [-511, -315, -137, null], "900 K": [-565, -368, -182, null]}}, "conductivity_over_relaxation_time_1e18_per_ohm_m_s": {"300 K": [0.05, 0.49, 4.7, null], "600 K": [0.048, 0.48, 4.6, null], "900 K": [0.046, 0.46, 4.4, null]}, "conductivity_over_relaxation_time_by_axis_1e18_per_ohm_m_s": {"a": {"300 K": [0.043, 0.43, 4.1, null], "600 K": [0.042, 0.41, 4.0, null], "900 K": [0.04, 0.4, 3.8, null]}, "c": {"300 K": [0.062, 0.62, 6.0, null], "600 K": [0.06, 0.6, 5.8, null], "900 K": [0.058, 0.58, 5.6, null]}}, "fermi_level_above_the_conduction_band_bottom_eV": {"300 K": [-0.06, 0.01, 0.13, null], "600 K": [-0.18, -0.05, 0.11, null], "900 K": [-0.32, -0.13, 0.08, null]}, "conductivity_mass_in_electron_masses": {"300 K": [0.57, 0.57, 0.6, null], "600 K": [0.59, 0.59, 0.61, null], "900 K": [0.61, 0.62, 0.64, null]}, "seebeck_mass_in_electron_masses": {"300 K": [0.56, 0.56, 0.57, null], "600 K": [0.57, 0.57, 0.58, null], "900 K": [0.57, 0.57, 0.58, null]}, "highest_power_factor_over_relaxation_time_1e10_W_per_m_K2_s": {"300 K": 3.1, "600 K": 8.6, "900 K": 15}, "doping_at_that_power_factor_per_cm3": {"300 K": 4e+19, "600 K": 1e+20, "900 K": 2e+20}, "seebeck_coefficient_at_that_power_factor_microvolt_per_K": {"300 K": -130, "600 K": -136, "900 K": -140}, "gap_of_these_bands_eV": 5.14}, "structure": {"cell": {"a": 7.161, "c": 17.268}, "sites": [["Ba", "6c", 0, 0, 0.2092], ["Cd", "3a", 0, 0, 0], ["B", "18f", 0.0478, 0.2187, 0.5861], ["O", "18f", 0.0008, 0.2488, 0.9141], ["O", "18f", 0.0455, 0.211, 0.4119]], "relaxed_in": "r²SCAN", "starting_structure": "a calculated one from the Materials Project"}, "ground_state": {"method": "r²SCAN", "program": "dft", "energy_above_hull_meV_per_atom": 0, "magnetic_order": "none"}, "notes_on_the_results": {"notes": ["The bands have a gap of 5.14 eV, against a gap of 5.14 eV without spin–orbit coupling.", "Within 0.3 eV of their bottom, the conduction bands have minima at Γ (one valley).", "A null Seebeck coefficient at one doping is where the Fermi level would lie over 0.5 eV beyond the gap, which wasn't calculated."]}, "run_times": {"this_property": ["r²SCAN+SOC single point with band energies, 3 runs (21 atoms, 50 k-points): from 17 s (bands at 28 k-points) to 44 s (bands at 139 k-points) on 16 vCPUs (AMD EPYC), summing to 80 s.", "BoltzTraP2, band interpolation and Boltzmann transport (21 atoms, 11 bands, 157 irreducible k-points): 8 s on 4 vCPUs (AMD EPYC).", "BoltzTraP2, band interpolation and search for valleys (21 atoms, 11 bands, 157 irreducible k-points): 3 s on 4 vCPUs (AMD EPYC).", "Together these used 22 vCPU-minutes."]}}